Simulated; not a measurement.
{"material": "amorphous SiO₂/largely crystalline HfO₂ with an oxide layer of 75% Gd and 25% Ba", "family": "dipole layers between amorphous silica and largely crystalline hafnia", "design": {"dopant": "Ba", "codopant": "Gd", "share": 75}, "added_cations_1e14_per_cm2": {"Ba": 1.81, "Gd": 5.44}, "method": "Learned potentials made this structure. NEP89 quenched the two films, and PET-MAD relaxed them, and then, with every mass set to 25 u, melted the middle of the stack at 5000 K, held it at 3200 K for 4.5 ps, cooled it to 1400 K in 9 ps and then to 100 K, and relaxed it. r²SCAN in VASP at 420 eV (PAW, Γ point, dipole correction) then relaxed it for up to 12 steps, towards 0.12 eV/Å. Atoms tagged 0 stayed where the potentials put them, and those tagged 2 moved as one body. A threshold shift is the vacuum step of a blank, which is the same stack with a layer of HfO₂, less this stack's. The learned potential is poor for open 4f shells, so it melted Y in place of Gd, and only the DFT relaxation tells the two apart. There Gd is trivalent, with its 4f electrons held in the core, so their levels are left out of the gap. Our DFT code has no PAW file of Eu, Gd or Yb with 4f in the core, so VASP calculated these cells. The undoped ones are our DFT code's.", "check_against_measurements": "This method missed its check: for six elements, differences between mean shifts were 0.32 V off, where 0.25 was allowed and predicting no change gives 0.44. That supports a large change's direction, and not its size. The other quantities are unchecked. No measured shift was compared for Ba. Measured with Gd alone, in other stacks: about −0.35 V from a cap of unknown dose, though +0.11 V without the gate's silicon overlayer (Caraveo-Frescas et al., Applied Physics Letters, 2012).", "limits": "There is no silicon channel, gate metal or fixed charge, and the layer was put at the interface by hand. The potentials have no explicit long-range electrostatics. PET-MAD's energies favour large dipoles more than r²SCAN's do, so it probably exaggerates differences between layers. The slab's free faces can set its gap. The melt's height is fixed by an assumed volume for each oxide, which the added thickness mostly repeats.", "note": "This is one small glass. Its step scatters from glass to glass by 0.6 to 1.2 V, depending on the layer, so only the mean of many is a prediction. A state's shares are of its weight inside VASP's PAW spheres, and another division would give other shares.", "zero_of_the_shifts": "The blank only adds HfO₂ to HfO₂, which should shift nothing, yet its vacuum step lies 0.26 ± 0.05 V from that of the stack with no layer, for an unknown cause. So the zero of these shifts is unsure by about that much, and those from the blank were mostly more negative than the measured ones.", "threshold_shift_of_all_cells_V": {"mean": -0.857, "standard_error": 0.074, "cells": 128, "mean_from_the_stack_with_no_layer": -0.592}, "r2SCAN": {"vacuum_step_hafnia_less_silica_eV": -0.828, "slab_gap_eV": 4.013, "highest_filled_state_shares": {"O": 0.93, "Si": 0.0, "Hf": 0.07, "Ba": 0.0, "Gd": 0.0}, "lowest_empty_state_shares": {"O": 0.3, "Si": 0.01, "Hf": 0.39, "Ba": 0.04, "Gd": 0.25}, "threshold_shift_V": -0.794, "largest_force_left_eV_per_angstrom": 0.137, "dopants": {"Ba": {"effective_coordination_number": 5.25, "oxygen_bond_angstrom": 2.718, "share_of_its_oxygens_on_Si": 0.6, "share_of_its_oxygens_on_Hf": 0.4}, "Gd": {"effective_coordination_number": 5.47, "oxygen_bond_angstrom": 2.279, "share_of_its_oxygens_on_Si": 0.37, "share_of_its_oxygens_on_Hf": 0.74}}, "Si_O_Si_bridges": 46, "oxygens_on_one_Si": 7, "O_O_bonds": 0}, "structure_from_the_learned_potentials": {"cell_angstrom": [10.5, 10.5, 29.0], "elements": "O Si O Si O O O Si Si Si Si O O O O O O O Si O O O O O O O O Si Si O O O Si Si Si Si O O O O O Si O Si Si O O Si O O O Si Si Si O O Si O O O O O O O O O O Si Si O O Si O O O O Hf O Hf O Hf O O O O O O O Hf O O O O Hf O Hf Hf Hf Hf Hf O O O O O O O O Hf Hf O O O O O O O O Hf Hf O O Hf O Hf O O Hf O Hf O Hf O O Hf O Hf O Hf Hf O Hf O O Ba Gd O O Gd O Gd Ba Gd Gd O O O O O O O Gd O", "tags": "1110001101110111100011001101110100101100111100011110000000010000010000011221121111111212211212212211222212111121112221121222222221121121221211221111111111111111111", "positions_angstrom": [[9.05, 4.588, 11.646], [3.826, 2.584, 13.405], [6.617, 2.267, 10.004], [8.991, 2.382, 6.23], [5.299, 9.043, 7.129], [9.316, 6.219, 5.144], [5.157, 1.98, 12.617], [9.48, 1.31, 11.197], [4.609, 7.704, 7.712], [1.767, 3.13, 10.996], [6.611, 1.978, 11.646], [3.628, 9.357, 12.163], [9.418, 9.768, 7.492], [9.842, 10.372, 11.727], [7.274, 5.541, 9.952], [2.6, 7.457, 10.585], [4.061, 5.415, 9.485], [3.86, 3.095, 8.018], [1.38, 1.75, 6.589], [6.755, 5.609, 5.137], [2.763, 1.84, 10.511], [4.838, 7.846, 9.316], [10.026, 8.776, 5.143], [5.055, 3.831, 5.878], [6.456, 0.193, 11.713], [8.919, 1.149, 9.676], [8.08, 2.36, 7.584], [4.039, 6.796, 10.311], [10.263, 5.51, 10.957], [10.234, 6.942, 11.626], [10.437, 7.407, 7.342], [0.302, 2.3, 11.297], [5.292, 5.45, 5.81], [2.692, 6.386, 6.161], [2.592, 0.795, 9.305], [8.342, 5.941, 8.77], [4.964, 6.732, 11.59], [9.822, 5.565, 9.394], [0.071, 2.704, 6.502], [8.96, 0.892, 5.526], [1.974, 3.957, 9.554], [2.385, 8.977, 11.221], [1.016, 4.682, 11.562], [10.031, 8.688, 11.548], [9.948, 10.167, 5.993], [8.339, 5.241, 7.329], [8.464, 3.611, 5.311], [7.557, 1.528, 8.89], [1.089, 8.827, 12.198], [1.97, 9.962, 10.002], [8.056, 6.062, 20.021], [4.161, 2.634, 6.495], [5.199, 0.071, 7.644], [8.218, 5.172, 5.71], [0.951, 0.298, 5.991], [2.693, 2.35, 5.824], [10.4, 7.28, 5.711], [2.547, 5.174, 7.254], [3.906, 0.121, 8.622], [10.032, 8.7, 9.86], [8.208, 7.57, 8.611], [5.4, 6.366, 7.177], [3.919, 6.022, 5.127], [6.625, 0.3, 8.352], [1.715, 1.569, 8.152], [8.259, 1.979, 12.117], [4.995, 1.237, 6.518], [9.597, 8.398, 8.342], [3.162, 4.442, 8.582], [3.12, 7.67, 7.055], [1.366, 6.71, 5.309], [7.483, 4.996, 11.506], [2.707, 8.306, 19.072], [1.793, 9.71, 23.869], [1.794, 6.212, 23.873], [7.899, 8.881, 15.756], [3.125, 4.805, 15.961], [1.792, 2.71, 23.869], [6.778, 9.716, 17.093], [10.499, 7.783, 17.943], [9.123, 0.565, 19.562], [0.095, 6.127, 20.211], [1.979, 9.647, 16.418], [3.558, 6.333, 14.694], [2.933, 2.912, 19.631], [4.198, 4.462, 21.86], [4.272, 3.807, 14.402], [9.448, 4.468, 21.858], [2.944, 7.961, 23.445], [5.166, 9.886, 20.194], [0.061, 9.587, 20.166], [9.452, 7.96, 21.86], [5.383, 10.303, 15.779], [2.94, 0.96, 23.442], [6.719, 0.963, 22.056], [4.514, 8.106, 19.654], [0.358, 9.71, 22.34], [5.609, 6.212, 22.344], [6.276, 6.19, 17.26], [9.199, 7.639, 19.752], [9.445, 0.967, 21.857], [1.473, 4.462, 22.055], [9.484, 9.714, 23.808], [9.482, 2.714, 23.809], [5.246, 6.331, 20.173], [9.486, 6.212, 23.815], [10.085, 4.364, 17.915], [6.114, 8.364, 13.476], [3.979, 1.183, 19.795], [9.292, 4.468, 19.837], [6.723, 4.463, 22.054], [8.227, 2.563, 19.693], [4.133, 5.518, 17.505], [7.724, 0.904, 17.713], [4.194, 0.962, 21.859], [7.045, 6.212, 23.872], [4.235, 9.713, 23.817], [2.539, 2.917, 16.582], [6.669, 2.419, 18.492], [8.19, 0.962, 23.441], [5.034, 1.263, 18.046], [4.235, 6.209, 23.813], [8.194, 7.961, 23.444], [1.478, 7.961, 22.053], [2.941, 4.46, 23.443], [7.042, 2.714, 23.87], [6.725, 7.96, 22.055], [5.605, 2.713, 22.343], [7.044, 9.71, 23.87], [1.26, 9.443, 18.277], [10.461, 0.712, 18.148], [5.606, 9.711, 22.344], [6.51, 6.227, 15.303], [8.107, 9.333, 19.177], [0.355, 2.712, 22.34], [7.293, 6.198, 12.588], [8.192, 4.462, 23.443], [1.469, 0.961, 22.053], [10.045, 6.127, 16.885], [0.357, 6.213, 22.344], [5.508, 2.636, 20.181], [7.889, 7.56, 14.264], [4.2, 7.967, 21.862], [4.232, 2.711, 23.812], [10.459, 3.854, 13.744], [6.63, 8.469, 11.416], [2.521, 0.567, 18.6], [3.402, 1.261, 14.244], [4.371, 4.486, 19.547], [1.26, 5.464, 15.914], [3.455, 0.812, 16.436], [1.666, 7.932, 14.556], [5.052, 10.318, 13.488], [1.17, 2.586, 18.376], [0.168, 2.865, 20.25], [5.694, 8.088, 17.897], [9.477, 6.445, 14.95], [8.628, 8.474, 12.514], [8.184, 6.511, 17.524], [2.6, 3.197, 12.517], [6.496, 3.827, 11.994], [5.223, 5.74, 13.523], [6.336, 4.268, 17.972]]}, "structure_after_r2SCAN": {"cell_angstrom": [10.5, 10.5, 29.0], "elements": "O Si O Si O O O Si Si Si Si O O O O O O O Si O O O O O O O O Si Si O O O Si Si Si Si O O O O O Si O Si Si O O Si O O O Si Si Si O O Si O O O O O O O O O O Si Si O O Si O O O O Hf O Hf O Hf O O O O O O O Hf O O O O Hf O Hf Hf Hf Hf Hf O O O O O O O O Hf Hf O O O O O O O O Hf Hf O O Hf O Hf O O Hf O Hf O Hf O O Hf O Hf O Hf Hf O Hf O O Ba Gd O O Gd O Gd Ba Gd Gd O O O O O O O Gd O", "tags": "1110001101110111100011001101110100101100111100011110000000010000010000011221121111111212211212212211222212111121112221121222222221121121221211221111111111111111111", "positions_angstrom": [[9.039, 4.609, 11.625], [3.81, 2.52, 13.288], [6.636, 2.311, 9.963], [8.991, 2.382, 6.23], [5.299, 9.043, 7.129], [9.316, 6.219, 5.144], [5.156, 1.963, 12.508], [9.482, 1.308, 11.183], [4.609, 7.704, 7.712], [1.751, 3.151, 10.982], [6.619, 1.967, 11.594], [3.718, 9.334, 11.844], [9.418, 9.768, 7.492], [9.848, 10.385, 11.741], [7.247, 5.494, 9.893], [2.52, 7.43, 10.439], [4.081, 5.409, 9.453], [3.86, 3.095, 8.018], [1.38, 1.75, 6.589], [6.755, 5.609, 5.137], [2.72, 1.824, 10.506], [4.834, 7.839, 9.314], [10.026, 8.776, 5.143], [5.055, 3.831, 5.878], [6.503, 0.205, 11.606], [8.924, 1.141, 9.663], [8.08, 2.36, 7.584], [3.984, 6.785, 10.275], [10.27, 5.54, 10.983], [10.294, 6.966, 11.674], [10.437, 7.407, 7.342], [0.289, 2.31, 11.292], [5.292, 5.45, 5.81], [2.692, 6.386, 6.161], [2.58, 0.793, 9.286], [8.342, 5.941, 8.77], [4.87, 6.704, 11.566], [9.82, 5.62, 9.418], [0.071, 2.704, 6.502], [8.96, 0.892, 5.526], [1.967, 3.973, 9.548], [2.367, 8.964, 11.07], [0.993, 4.671, 11.572], [10.032, 8.708, 11.531], [9.948, 10.167, 5.993], [8.339, 5.241, 7.329], [8.464, 3.611, 5.311], [7.563, 1.528, 8.876], [1.126, 8.88, 12.114], [1.894, 9.948, 9.874], [7.732, 5.965, 19.766], [4.161, 2.634, 6.495], [5.199, 0.071, 7.644], [8.218, 5.172, 5.71], [0.951, 0.298, 5.991], [2.693, 2.35, 5.824], [10.4, 7.28, 5.711], [2.547, 5.174, 7.254], [3.906, 0.121, 8.622], [10.019, 8.697, 9.857], [8.208, 7.57, 8.611], [5.4, 6.366, 7.177], [3.919, 6.022, 5.127], [6.625, 0.3, 8.352], [1.715, 1.569, 8.152], [8.265, 1.991, 12.099], [4.995, 1.237, 6.518], [9.597, 8.398, 8.342], [3.162, 4.442, 8.582], [3.12, 7.67, 7.055], [1.366, 6.71, 5.309], [7.473, 4.982, 11.449], [2.461, 8.239, 18.739], [1.486, 9.629, 23.531], [1.487, 6.131, 23.536], [7.823, 8.878, 15.574], [2.966, 4.692, 15.723], [1.484, 2.628, 23.532], [6.642, 9.596, 16.905], [10.302, 7.72, 17.675], [8.86, 0.505, 19.261], [-0.233, 6.012, 19.832], [1.702, 9.54, 16.138], [3.315, 6.112, 14.368], [2.622, 2.817, 19.328], [3.891, 4.381, 21.522], [4.297, 3.631, 14.39], [9.14, 4.386, 21.521], [2.637, 7.879, 23.107], [4.876, 9.825, 19.859], [-0.223, 9.528, 19.848], [9.144, 7.878, 21.522], [5.211, 10.177, 15.631], [2.633, 0.879, 23.104], [6.412, 0.881, 21.718], [4.247, 8.036, 19.353], [0.051, 9.629, 22.002], [5.302, 6.13, 22.006], [6.14, 6.141, 17.114], [8.89, 7.52, 19.395], [9.137, 0.885, 21.519], [1.166, 4.381, 21.717], [9.177, 9.633, 23.47], [9.175, 2.633, 23.472], [4.98, 6.265, 19.862], [9.179, 6.13, 23.478], [9.699, 4.226, 17.601], [6.083, 8.329, 13.323], [3.685, 1.116, 19.484], [8.926, 4.35, 19.532], [6.416, 4.382, 21.716], [7.902, 2.454, 19.457], [4.009, 5.454, 17.191], [7.459, 0.851, 17.451], [3.887, 0.88, 21.522], [6.738, 6.13, 23.535], [3.928, 9.632, 23.48], [2.225, 2.828, 16.189], [6.392, 2.342, 18.21], [7.882, 0.881, 23.104], [4.72, 1.297, 17.756], [3.928, 6.128, 23.475], [7.887, 7.88, 23.106], [1.171, 7.88, 21.716], [2.633, 4.378, 23.106], [6.735, 2.632, 23.533], [6.418, 7.879, 21.718], [5.298, 2.632, 22.006], [6.737, 9.629, 23.532], [0.984, 9.371, 17.988], [10.162, 0.622, 17.816], [5.299, 9.629, 22.007], [6.407, 6.221, 15.174], [7.837, 9.265, 18.856], [0.048, 2.631, 22.003], [7.244, 6.219, 12.457], [7.885, 4.381, 23.105], [1.162, 0.88, 21.715], [9.865, 6.03, 16.694], [0.05, 6.132, 22.006], [5.213, 2.563, 19.883], [7.793, 7.543, 14.117], [3.893, 7.886, 21.525], [3.925, 2.63, 23.474], [10.318, 3.676, 13.724], [6.584, 8.436, 11.236], [2.227, 0.487, 18.315], [3.284, 1.157, 13.973], [4.071, 4.408, 19.232], [1.116, 5.404, 15.853], [3.208, 0.688, 16.16], [1.414, 7.72, 14.371], [5.024, 10.266, 13.336], [0.866, 2.502, 18.033], [-0.167, 2.763, 19.927], [5.489, 8.007, 17.664], [9.328, 6.337, 14.792], [8.608, 8.467, 12.434], [8.038, 6.596, 17.401], [2.655, 3.273, 12.435], [6.503, 3.813, 11.974], [5.176, 5.575, 13.409], [6.223, 4.204, 17.712]]}, "run_times": ["melt and quench of 2 cells with the learned potential PET-MAD, 64 runs (163 atoms): 2,073 to 5,103 s each on 4 vCPUs (AMD EPYC, Intel Xeon).", "r²SCAN relaxation in VASP, 128 runs (163 atoms): 1,079 to 4,768 s each on 16 vCPUs (AMD EPYC, Intel Xeon).", "HSE06 single point in VASP, 4 runs (163 atoms): 1,829 to 2,457 s each on 16 vCPUs (AMD EPYC, Intel Xeon)."]}